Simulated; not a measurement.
{"formula": "MgV5O12", "space_group": "P1", "property": "electric field gradients and quadrupole couplings", "method": {"name": "r²SCAN+U (U = 1 eV on V)", "program": "dft", "known_error": "In our tests on 74 crystals, none a known magnet or with a U, 83 quadrupole couplings lay typically 10% from the measured ones, but small ones can be far off, and in four salts with nearly degenerate d orbitals Fe's Mössbauer splittings were mostly 1.6 to 3 times too large."}, "notes": ["The gradients are for atoms at rest. Vzz is the tensor's principal value of largest size. A coupling is the size of eQVzz/h, for the isotope's tabulated quadrupole moment Q (Stone, IAEA, INDC(NDS)-0833, 2021). A site's number counts its element's sites in the structure's order.", "The gradients are those of the magnetic state, whose order, uneven filling of the orbitals or slight distortion can give a site a gradient or an asymmetry that the structure's symmetry forbids. Where it makes a site's atoms differ, the largest is given. An NQR line leaves out the hyperfine field of that order, which would split it.", "The remaining notes are on the crystal's structure and ground state.", "r²SCAN+U can choose the wrong magnetic order, or give one to a crystal that really has none.", "A U can give moments to a compound with one d electron that really has none, as it does the metal SrVO₃, and VO₂, whose ions really pair."], "caution": "Some of these results are doubtful; see the notes after them.", "values": {"sites": {"Mg": {"Vzz_1e21_V_per_m2": -0.87, "asymmetry": 0.74, "isotope": "25Mg", "quadrupole_coupling_size_MHz": 4.17, "highest_NQR_line_MHz": 1.15}, "V1": {"Vzz_1e21_V_per_m2": -3.07, "asymmetry": 0.73, "Vzz_axis": "at 78° to its shortest bond (to O)", "isotope": "51V", "quadrupole_coupling_size_MHz": 3.85, "highest_NQR_line_MHz": 0.779}, "V2": {"Vzz_1e21_V_per_m2": 5.91, "asymmetry": 0.77, "Vzz_axis": "at 18° to its shortest bond (to O)", "isotope": "51V", "quadrupole_coupling_size_MHz": 7.43, "highest_NQR_line_MHz": 1.49}, "V3": {"Vzz_1e21_V_per_m2": 3.96, "asymmetry": 0.87, "Vzz_axis": "at 41° to its shortest bond (to O)", "isotope": "51V", "quadrupole_coupling_size_MHz": 4.98, "highest_NQR_line_MHz": 0.981}, "V4": {"Vzz_1e21_V_per_m2": -4.56, "asymmetry": 0.51, "Vzz_axis": "at 28° to its shortest bond (to O)", "isotope": "51V", "quadrupole_coupling_size_MHz": 5.73, "highest_NQR_line_MHz": 1.19}, "V5": {"Vzz_1e21_V_per_m2": 7.52, "asymmetry": 0.03, "Vzz_axis": "towards a neighbouring O", "isotope": "51V", "quadrupole_coupling_size_MHz": 9.45, "highest_NQR_line_MHz": 2.03}, "O1": {"Vzz_1e21_V_per_m2": 3.22, "asymmetry": 0.41, "isotope": "17O", "quadrupole_coupling_size_MHz": 1.99, "highest_NQR_line_MHz": 0.58}, "O2": {"Vzz_1e21_V_per_m2": 3.42, "asymmetry": 0.56, "isotope": "17O", "quadrupole_coupling_size_MHz": 2.12, "highest_NQR_line_MHz": 0.602}, "O3": {"Vzz_1e21_V_per_m2": 1.43, "asymmetry": 0.28, "isotope": "17O", "quadrupole_coupling_size_MHz": 0.883, "highest_NQR_line_MHz": 0.261}, "O4": {"Vzz_1e21_V_per_m2": -2.49, "asymmetry": 0.8, "isotope": "17O", "quadrupole_coupling_size_MHz": 1.54, "highest_NQR_line_MHz": 0.421}, "O5": {"Vzz_1e21_V_per_m2": -5.22, "asymmetry": 0.95, "isotope": "17O", "quadrupole_coupling_size_MHz": 3.23, "highest_NQR_line_MHz": 0.862}, "O6": {"Vzz_1e21_V_per_m2": -3.55, "asymmetry": 0.99, "isotope": "17O", "quadrupole_coupling_size_MHz": 2.2, "highest_NQR_line_MHz": 0.583}, "O7": {"Vzz_1e21_V_per_m2": 3.02, "asymmetry": 0.74, "isotope": "17O", "quadrupole_coupling_size_MHz": 1.87, "highest_NQR_line_MHz": 0.517}, "O8": {"Vzz_1e21_V_per_m2": 3.27, "asymmetry": 0.81, "isotope": "17O", "quadrupole_coupling_size_MHz": 2.03, "highest_NQR_line_MHz": 0.553}, "O9": {"Vzz_1e21_V_per_m2": 5.15, "asymmetry": 0.95, "isotope": "17O", "quadrupole_coupling_size_MHz": 3.19, "highest_NQR_line_MHz": 0.85}, "O10": {"Vzz_1e21_V_per_m2": 3.98, "asymmetry": 0.71, "isotope": "17O", "quadrupole_coupling_size_MHz": 2.46, "highest_NQR_line_MHz": 0.682}, "O11": {"Vzz_1e21_V_per_m2": -3.47, "asymmetry": 0.43, "isotope": "17O", "quadrupole_coupling_size_MHz": 2.15, "highest_NQR_line_MHz": 0.623}, "O12": {"Vzz_1e21_V_per_m2": 1.75, "asymmetry": 0.63, "isotope": "17O", "quadrupole_coupling_size_MHz": 1.08, "highest_NQR_line_MHz": 0.305}}}, "structure": {"cell": {"a": 4.841, "b": 5.22, "c": 7.583, "alpha": 96.5, "beta": 90.12, "gamma": 90.26}, "sites": [["Mg", "1a", -0.001, 0.0017, -0.0021], ["V", "1a", 0.015, 0.4387, 0.3085], ["V", "1a", 0.4881, 0.518, 0.0043], ["V", "1a", 0.4921, 0.9004, 0.7487], ["V", "1a", 0.5125, 0.9464, 0.2974], ["V", "1a", 0.9737, 0.4008, 0.7531], ["O", "1a", 0.1688, 0.3763, 0.0559], ["O", "1a", 0.1936, 0.0775, 0.7533], ["O", "1a", 0.1913, 0.7023, 0.3615], ["O", "1a", 0.3196, 0.2003, 0.3568], ["O", "1a", 0.3198, 0.5905, 0.7665], ["O", "1a", 0.3652, 0.8663, 0.0738], ["O", "1a", 0.6125, 0.8921, 0.5452], ["O", "1a", 0.6855, 0.5718, 0.214], ["O", "1a", 0.6912, 0.205, 0.8753], ["O", "1a", 0.7866, 0.7033, 0.8727], ["O", "1a", 0.8173, 0.0774, 0.2367], ["O", "1a", 0.877, 0.4009, 0.546]], "relaxed_in": "r²SCAN+U (U = 1 eV on V)", "starting_structure": "a calculated one from the Materials Project"}, "ground_state": {"method": "r²SCAN+U", "program": "dft", "energy_above_hull_meV_per_atom": 58, "magnetic_order": "ferromagnetic", "kind_of_order_is_decided_in_this_method": false}, "notes_on_the_results": {"notes": ["By Löwdin's projections, V2's d orbitals hold 3.17 electrons, and dxy + dx²−y² − (dxz + dyz)/2 − dz² is +0.50, with z along the axis of Vzz; V4's d orbitals hold 3.15 electrons, and dxy + dx²−y² − (dxz + dyz)/2 − dz² is −0.15, with z along the axis of Vzz; V5's d orbitals hold 3.22 electrons, and dxy + dx²−y² − (dxz + dyz)/2 − dz² is +0.38, with z along the axis of Vzz. These counts move charge from anions to cations, so they compare only between sites with like neighbours, and to about 0.03 electron. A positive imbalance makes Vzz more positive, but uneven p orbitals, which aren't counted, often outweigh it.", "Where the asymmetry is near 1, Vzz's sign and axis say little.", "The remaining notes are on the crystal's structure and ground state.", "Another structure of this formula, one from the Materials Project in space group C2, lies 18 meV per atom below the crystal.", "The magnetic order is undecided, since the lowest states are too close to rank with confidence.", "The gap depends on the order: in r²SCAN+U and on the same k-points, another state, with opposed spins and no net moment, has a gap that is 0.18 eV wider.", "The electrons with a U may settle in several states, and this is the lowest that a search found in this cell."]}, "run_times": {"this_property": ["r²SCAN+U single point with electric field gradients (18 atoms, 192 k-points, spin-polarised): 58 s on 16 vCPUs (AMD EPYC).", "r²SCAN+U single point (18 atoms, 192 k-points, spin-polarised): 81 s on 16 vCPUs (AMD EPYC).", "Together these used 37 vCPU-minutes."]}}